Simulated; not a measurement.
{"formula": "Ba7SrTi8O24", "space_group": "I4mm", "property": "point defect", "of": {"defect": "O vacancy", "site": ["O", "8d", 0.2466, 0, 0.8671]}, "method": {"name": "DD-RSH-CAM supercell at one k-point, with the atoms relaxed from where r²SCAN left them after a search in PBEsol, and corrected for its size", "program": "Our DFT code for the hybrid's energies, with VASP 6.6.1 for the search and the defect's orbitals, our DFT code for the band gap and the permittivities, and pydefect 0.10.1 for the correction", "known_error": "Seven anion vacancies' levels were 0.2 eV from measured ones on average; those tests had no relaxation in the hybrid. Those checks against measurement, and any on this hybrid's levels in the notes, took its energies from VASP, and weren't repeated with our DFT code's, which are used here."}, "notes": ["But for a few atoms, the crystal's cell is nearly 8 copies of a smaller one. The smaller cell's bands and phonon branches are folded into this one's zone, so a gap may be direct, or a state or mode lie at Γ, only by that folding.", "An element's sites are numbered in the order in which the structure lists them.", "The remaining notes are on the crystal's structure and ground state.", "The gap in r²SCAN is typically 20 to 30% too narrow, by our tests."], "caution": "Some of these results are doubtful; see the notes after them.", "structure": {"cell": {"a": 7.928, "c": 16.353}, "sites": [["Ba", "2a", 0, 0, 0], ["Ba", "2a", 0, 0, 0.2486], ["Ba", "2a", 0, 0, 0.4981], ["Ba", "4b", 0, 0.5, 0.2488], ["Ba", "4b", 0, 0.5, 0.499], ["Sr", "2a", 0, 0, 0.7528], ["Ti", "8c", 0.2482, 0.2482, 0.6292], ["Ti", "8c", 0.2489, 0.2489, 0.8774], ["O", "8c", 0.2455, 0.2455, 0.7406], ["O", "8c", 0.2494, 0.2494, 0.9894], ["O", "8d", 0.2466, 0, 0.8671], ["O", "8d", 0.2481, 0, 0.6189], ["O", "8d", 0.251, 0, 0.1201], ["O", "8d", 0.2511, 0, 0.3679]], "relaxed_in": "r²SCAN", "starting_structure": "an ordered model of a disordered alloy, made by putting other elements into a structure from the Materials Project or the Crystallography Open Database and relaxing it with the learned potential PET-OMat"}, "values": {"host_band_gap_eV": 4.39, "stable_charges": [2, 1, 0], "further_charges_may_be_stable": true, "transition_levels": [{"charges": "+2/+1", "above_valence_band_eV": 3.76, "below_conduction_band_eV": 0.63}, {"charges": "+1/0", "above_valence_band_eV": null, "below_conduction_band_eV": null}], "capture_of_a_carrier": {"charge_before": 1, "captures": "hole", "zero_phonon_line_eV": 3.76, "relaxation_energy_eV": null, "mean_phonon_energy_meV": null, "huang_rhys_factor": null, "classical_barrier_to_nonradiative_capture_eV": null, "emission_peak_if_radiative_eV": null, "emission_width_at_300_K_eV": null}}, "ground_state": {"method": "r²SCAN", "program": "our DFT code", "energy_above_hull_meV_per_atom": 4, "magnetic_order": "none"}, "notes_on_the_results": {"notes": ["By its imaginary polar vibration the perfect crystal would distort at 0 K, and these numbers are for the undistorted form.", "Charges from +2 to 0 were calculated, in a supercell of 80 atoms whose images lie 9.9 Å apart. There, at one mean-value k-point, away from Γ, VASP relaxed 16 defect structures with PBEsol, and then, with r²SCAN, the best at each charge that the defect held. A relaxation stops, often at its first step in the second functional, once it is predicted to gain under 4 meV more in the first or 8 meV in the second, and that gain is counted. One that runs out of steps may have up to 50 meV left. The size correction (after Kumagai and Oba) uses a static permittivity taken as 23 to over 200 by axis. In our DFT code's perturbation theory with r²SCAN a polar vibration is imaginary, at 118i cm⁻¹, so the crystal has no static permittivity of its own, and that vibration is taken as real and very soft. Each of three sites of O had its own search through the charges. The numbers here are for the site O3, on which the defect costs least in r²SCAN, to within 0.1 eV, in mid-gap. Of the six sites that O has, only three were calculated.", "VASP then relaxed the perfect cell and two of the defect's structures in DD-RSH-CAM, on the same lattice. The perfect cell's atoms moved by up to 0.05 Å, which gained 0.27 eV, and the defect's structures were given the same moves beforehand. The valence-band top is the perfect cell's highest level, moved by r²SCAN's step from its k-point to the true top. The gap of 4.39 eV is DD-RSH-CAM's by our DFT code on r²SCAN's structure, plus the 0.07 eV by which relaxing widened it at the cell's k-point. DD-RSH-CAM's share of exact exchange falls from 100% at short range to 18% at long range, which is the inverse of the crystal's electronic permittivity, and is half way between at 0.3 Å. Where a band edge is made of d levels whose shell isn't full, DD-RSH-CAM's gap can be far too wide: by 1 to 3 eV in the monoxides from MnO to NiO (Liu et al., 2020, J. Phys.: Condens. Matter 32, 015502). In our tests it is 0.7 eV too wide in TiO₂, whose shell is empty, and in LiCoO₂, whose cobalt has no moment, it is 6.5 eV where HSE06 gives 4.2. Our DFT code then relaxed each of VASP's DD-RSH-CAM supercells further, with its own PAW files, starting from VASP's spins, and sought no other spin. The hybrid's structures, energies and forces, the potentials for its size corrections and the perfect cell's moves, gain and levels are all our DFT code's. VASP's runs give only the shapes and heights of the defect's orbitals, which decide whether a state counts, and the atoms' shares of the spin.", "With r²SCAN, VASP also ran the states that are stable or nearly so in a larger supercell, of 200 atoms whose images lie 15.0 Å apart, but at a charge of +1, a carrier that was held in the first cell didn't stay localised there. So they all keep the first cell's energies, of which that state's is less sure than usual.", "As the Fermi level rises through the gap, the defect's charge goes from +2 to +1, then 0. (+2/+1) lies 3.76 eV above the valence-band top and 0.63 eV below the conduction-band bottom. (+1/0) isn't settled: at a charge of 0, a further electron may well be held like the one before it, but this method can't show by how much. It isn't known whether the defect can turn negative.", "Counting from the valence-band top, the study from r²SCAN's energies, in HSE06's gap of 3.3 eV, has (+2/+1) at 3.11 eV; (+1/0) not settled. That puts (+2/+1) 0.20 eV below HSE06's conduction-band bottom. That study's energy at a charge of +1 isn't plain r²SCAN's, whose self-interaction tends to spread a carrier. The trapped electron's energy is taken from its orbital, as calculated in the same structure without that carrier. Not all of that study's levels are settled.", "At a charge of +2, its 2 nearest Ti (at first 1.98 Å away) move about 0.25 Å outwards. At a charge of +1, with one unpaired electron and 91% of the atoms' spin on one Ti, its 2 nearest Ti (at first 1.98 Å away) move about 0.25 Å outwards.", "At a charge of +1 the defect can capture a hole from the valence-band top, which frees 3.76 eV. The energy that the atoms then give to phonons is too sensitive to the small forces that were left on the initial structure, so it isn't given, and nor is what follows from it. Any error in DD-RSH-CAM's gap passes into these energies. This hybrid's light wasn't checked against measurement.", "The levels on the other sites are only for information, and are from r²SCAN's energies, counted from HSE06's valence-band top. On O1 it costs as much in mid-gap, and has (+2/+1) shallow, under 0.01 eV from the conduction-band bottom by a hydrogen-like model; (+1/0) shallow, under 0.01 eV from the conduction-band bottom by a hydrogen-like model. On O2 it costs 0.04 eV more in mid-gap, and has (+2/+1) at 3.25 eV; (+1/0) not settled. So a lower state on another site may have been missed."]}, "run_times": {"this_property": ["Our DFT code, r²SCAN DFPT permittivity and Born charges with their ground state (40 atoms, 32 k-points, further k-points of its own for the field's response): 46 s on 16 vCPUs (AMD EPYC).", "Our DFT code, RPA@r²SCAN dielectric matrix at one q-point with its ground state (40 atoms, 1 k-point, 2,144 empty bands, 100 eV screening cutoff): 75 s on 16 vCPUs (AMD EPYC).", "Our DFT code, DD-RSH-CAM single point (40 atoms, 16 k-points): 6.6 min on 16 vCPUs (AMD EPYC).", "Our DFT code, DD-RSH-CAM's screened stand-in single point with band energies (40 atoms, 16 k-points, bands at 4 k-points): 5.7 min on 16 vCPUs (AMD EPYC).", "Our DFT code, r²SCAN single point (40 atoms, 16 k-points): 19 s on 4 vCPUs (AMD EPYC).", "Our DFT code, HSE06 single point with band energies (40 atoms, 16 k-points, bands at 4 k-points): 4.5 min on 16 vCPUs (AMD EPYC).", "Our DFT code, r²SCAN single point with band energies (40 atoms, 75 k-points, bands at 4 k-points): 18 s on 16 vCPUs (AMD EPYC).", "Our DFT code, r²SCAN DFPT Γ-point phonons, permittivity and Born charges with their ground state (40 atoms, 32 k-points, further k-points of its own for the field's response): 7.0 min on 16 vCPUs (AMD EPYC).", "pydefect, finite-size charge corrections, 25 runs: 2 to 8 s each on 4 vCPUs, summing to 88 s.", "pydefect, finite-size charge corrections, 3 runs: 3 to 4 s each on 16 vCPUs (AMD EPYC), summing to 10 s.", "Our DFT code, DD-RSH-CAM single point of a supercell, 2 runs (1 k-point): 91 s (79 atoms) and 2.8 min (80 atoms) on 16 vCPUs (Intel Xeon).", "Our DFT code, DD-RSH-CAM further relaxation of a supercell's atoms, 3 runs (1 k-point): from 4.8 min (79 atoms, 5 steps) to 2.0 h (79 atoms, spin-polarised, 8 steps) on 16 vCPUs (Intel Xeon), summing to 2.4 h.", "Its runs, timed or not, include those on the perfect crystal, and the semilocal search for the defect's structures."]}}